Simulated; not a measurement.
{"formula": "Pb5Zr4TiO15", "space_group": "Cm", "property": "point defect", "of": {"defect": "Al on Ti's site"}, "method": {"name": "HSE06 supercell at one k-point, with the atoms held where r²SCAN left them after a search in PBEsol, and corrected for its size", "program": "VASP 6.6.1, with our DFT code for the band gap and the permittivities, and pydefect 0.10.1 for the correction", "known_error": "Only two deep acceptors' levels were checked, which were 0.06 and 0.13 eV deeper than measured."}, "notes": ["Charges from +3 to −1 were calculated, in a supercell of 125 atoms whose images lie 9.3 Å apart. There, at one mean-value k-point, away from Γ, VASP relaxed 17 defect structures with PBEsol, and then, with r²SCAN, the best at each charge that the defect held. A relaxation stops, often at its first step in the second functional, once it is predicted to gain under 4 meV more in the first or 8 meV in the second, and that gain is counted. One that runs out of steps may have up to 50 meV left. The size correction (after Kumagai and Oba) uses a static permittivity of 22 to 62 by axis.", "This Al has no valence electron left to give once the defect's charge is −1, so at +3 the further holes are on the host's atoms. Only the nearest neighbours are listed, so longer bonds may be left out.", "In such a compound of Pb and Ti, HSE06's gap may be too wide as well as too narrow, and the levels' depths err with it.", "The remaining notes are on the crystal's structure and ground state.", "In a wide-gap oxide of Ti, V, Nb, Ta, Mo or W, the gap in r²SCAN is typically 0 to 15% below the measured edge of absorption, by our tests.", "With spin–orbit coupling a gap in r²SCAN is usually too narrow, so it needn't be nearer the real one than the gap without."], "caution": "Some of these results are doubtful; see the notes after them.", "values": {"host_band_gap_eV": 3.99, "stable_charges": null, "transition_levels": [{"charges": "+3/+2", "above_valence_band_eV": null, "below_conduction_band_eV": null}, {"charges": "+2/-1", "above_valence_band_eV": null, "below_conduction_band_eV": null}]}, "structure": {"cell": {"a": 5.959, "b": 5.865, "c": 20.567, "beta": 90.74}, "sites": [["Pb", "2a", 0, 0, 0], ["Pb", "2a", 0.0004, 0, 0.204], ["Pb", "2a", -0.0019, 0, 0.7963], ["Pb", "2a", -0.0017, 0, 0.408], ["Pb", "2a", 0.9945, 0, 0.5936], ["Zr", "2a", 0.4425, 0, 0.704], ["Zr", "2a", 0.4457, 0, 0.315], ["Zr", "2a", 0.4443, 0, 0.9077], ["Zr", "2a", 0.4455, 0, 0.1115], ["Ti", "2a", 0.468, 0, 0.5099], ["O", "2a", 0.3956, 0, 0.6049], ["O", "2a", 0.4003, 0, 0.0126], ["O", "2a", 0.4, 0, 0.421], ["O", "2a", 0.3993, 0, 0.8088], ["O", "2a", 0.402, 0, 0.2165], ["O", "4b", 0.1554, 0.2525, 0.5147], ["O", "4b", 0.1613, 0.2368, 0.7122], ["O", "4b", 0.1637, 0.2364, 0.1196], ["O", "4b", 0.1655, 0.2375, 0.3231], ["O", "4b", 0.1624, 0.2363, 0.9157]], "relaxed_in": "r²SCAN", "starting_structure": "a calculated one from the Materials Project"}, "ground_state": {"method": "r²SCAN", "program": "our DFT code", "energy_above_hull_meV_per_atom": 34, "magnetic_order": "none"}, "notes_on_the_results": {"notes": ["VASP then ran HSE06 on six of the defect's structures and on the perfect cell, with the atoms held. Those are the states that were stable in r²SCAN or might become so, and the hybrid hasn't tested any other charge. The valence-band top is the perfect cell's highest level, moved by r²SCAN's step from its k-point to the true top, and the gap of 4.0 eV is HSE06's by our DFT code. These values leave out spin–orbit coupling, which narrows the ground state's gap by 0.20 eV.", "The study in r²SCAN has these doubts. At a charge of +1, but for the move of the valence-band top to HSE06's, holes are bound hardly more deeply than in the perfect crystal, if at all, and may lie on the host. So that charge isn't counted. Whether a charge more positive than −1 is stable isn't known, since that turns on an energy that this method can't give. The hybrid ran only on its structures, so a level beside a charge of +1 isn't settled here either.", "As the Fermi level rises through the gap, the defect's charge seems to go from +3 to +2, then −1. (+3/+2) isn't settled, and came out 0.62 eV above the valence-band top and 3.37 eV below the conduction-band bottom. (+2/−1) isn't settled, and came out 0.62 eV above the valence-band top and 3.37 eV below the conduction-band bottom. It takes more than one electron at once (negative U), and there the charge +1 lies 0.21 eV higher and 0 lies 0.33 eV higher.", "Counting from the valence-band top, the study from r²SCAN's energies, in the same gap, has (+2/+1) at 0.53 eV; (+1/−1) at 0.55 eV. Not all of that study's levels are settled.", "At a charge of −1, it has 4 O at 1.82 to 1.88 Å, where Ti had 4 O at 1.83 to 2.01 Å. At a charge of +2, with one unpaired electron and 83% of the atoms' spin on two O, it has 6 O at 1.83 to 2.12 Å, where Ti had 4 O at 1.83 to 2.01 Å, and lies 0.7 Å off the site, and one O atom has moved 1.5 Å off its site, and two O have formed a bond of 1.37 Å. At a charge of +3, it has 6 O at 1.83 to 2.14 Å, where Ti had 4 O at 1.83 to 2.01 Å, and lies 0.6 Å off the site, and one O atom has moved 1.6 Å off its site, and two O have formed a bond of 1.47 Å.", "At a charge of +2, HSE06 leaves a force of 1.1 eV/Å, net of any in the perfect cell, on an atom, so that state might gain up to some tenths of an eV by relaxing."]}, "run_times": {"this_property": ["Our DFT code, r²SCAN single point (25 atoms, 32 k-points): 38 s on 4 vCPUs (Intel Xeon Platinum 8259CL).", "Our DFT code, HSE06 single point with band energies (25 atoms, 25 k-points, bands at 4 k-points): 3.2 min on 16 vCPUs (AMD EPYC).", "Our DFT code, r²SCAN single point with band energies (25 atoms, 50 k-points, bands at 4 k-points): 32 s on 4 vCPUs (Intel Xeon 6975P-C).", "Our DFT code, r²SCAN DFPT Γ-point phonons, permittivity and Born charges with their ground state (25 atoms, 32 k-points, further k-points of its own for the field's response): 6.8 min on 4 vCPUs (Intel Xeon 6975P-C).", "pydefect, finite-size charge corrections, 36 runs: 2 to 10 s each on 4 vCPUs, summing to 2.2 min.", "Its runs, timed or not, include those on the perfect crystal, and the semilocal search for the defect's structures."]}}